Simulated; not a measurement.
{"formula": "Sc2NiAl3", "space_group": "P6_3/mmc", "property": "optical response and colour of a metal", "method": {"name": "r²SCAN", "program": "dft", "known_error": "In our tests on 21 metals, its reflectance near 633 nm missed the measured one by 4 percentage points in the median, but by 19 to 28 in copper, TiN and AuAl₂, and in an earlier test by 38 in VN."}, "notes": ["The spectrum is that of independent particles, without local fields or spin–orbit coupling. The free electrons' damping isn't calculated, but taken as 0.1 eV. The transitions between bands are smeared by 0.1 eV, and their lifetimes, which would smooth peaks and dips, are left out.", "A reflectance is a flat surface's at normal incidence, and the colour is that of its mirror reflection in daylight. They and ε are means over polarisations. The film is free-standing and has that mean ε, and the sunlight is AM1.5G. The sphere is far smaller than the wavelength, and a value for a range is a mean over photon energy.", "These are the figures of the magnetic order that is given, and can change much with that order. The plasma energy and colour can be far off if the moments are false.", "The lowest plasmon is taken as the first energy at which ε₁ rises through zero with an ε₂ under 2, or under 5 if that zero is sharp. The strongest peak of energy loss can lie far higher. Over 8 eV ε₁ often grazes zero, so the plasmon can be many eV wide, and another zero could have counted. Its energy hasn't been tested against measurement."], "caution": "The crystal's structure or ground state is in some doubt; see the notes after the results.", "structure": {"cell": {"a": 5.289, "c": 8.227}, "sites": [["Sc", "4f", "1/3", "2/3", 0.0616], ["Ni", "2a", 0, 0, 0], ["Al", "6h", 0.8344, 0.6688, 0.25]], "relaxed_in": "r²SCAN", "starting_structure": "a calculated one from the Alexandria database"}, "values": {"unscreened_plasma_energy_of_free_electrons_eV": 2.81, "least_unscreened_plasma_energy_over_polarisations_eV": 2.49, "polarisation_of_plasmon_and_onset": "along c", "lowest_plasmon_eV": 16.0, "interband_onset_eV": null, "reflectance_percent": {"450 nm": 49, "550 nm": 55, "633 nm": 55, "650 nm": 54}, "permittivity_at_633_nm": {"ε1": 1.3, "ε2": 22}, "interband_ε2": {"0.5 eV": 74, "0.75 eV": 47, "1 eV": 30, "1.25 eV": 24, "1.5 eV": 23, "2 eV": 22, "3 eV": 14, "5 eV": 11}, "colour_CIELAB": {"L*": 79, "a*": -2, "b*": 5, "C*": 5}, "sunlight_absorbed_by_an_opaque_piece_percent": 44, "daylight_through_a_10_nm_film_percent": 23, "width_of_hyperbolic_range_eV": 0.0, "absorption_of_a_small_sphere_in_water_um2_per_um3": {"400 to 700 nm": 15, "700 to 1350 nm": 5.5}, "mean_interband_ε2_from_800_to_2500_nm": 37}, "ground_state": {"method": "r²SCAN", "program": "dft", "energy_above_hull_meV_per_atom": 13, "magnetic_order": "ferromagnetic", "kind_of_order_is_decided_in_this_method": false}, "notes_on_the_results": {"notes": ["The free electrons' plasma energy is 2.81 eV (2.5 across c and 3.4 along c). The plasmon is given for light polarised along c, where the crystal conducts best. That polarisation's ε₁ first rises through zero at 1.28 eV, but with an ε₂ of 22 that is too damped to count as a plasmon. The lowest zero that is sharp, or has little loss, is the plasmon at 16.00 eV.", "Up to 8 eV, the mean ε₂ of the transitions between bands has a local peak of 11 at 5.2 eV. For light polarised along c, the ε₂ of the transitions between bands is already over 1 at 0.3 eV, the lowest energy that is looked at, so no onset is given. A clear window, in which it stays under 1 just above the plasmon, is looked for only where the plasmon lies under 5 eV.", "At 633 nm, by axis, ε is 3.0 + 22i across c and −2.1 + 23i along c. Depending on the polarisation, it reflects 53% across c and 58% along c, a contrast of 5 points.", "The absorption of a small sphere of it in water has no strong, clear peak between 0.5 and 5 eV, but rises to 43 μm² per μm³ by 5 eV. The sphere's plasmon needs ε₁ near −3.5 and a small ε₂.", "From 1.83 eV to 2.25 eV, ε₁ is negative for one polarisation and positive for another, and that is the widest of several such stretches. But to count as hyperbolic it has to be larger in size than ε₂ in both, and no such range is 0.05 eV wide. Within that stretch it comes nearest at 2.01 eV, where ε is 2.6 + 22i across c and −2.7 + 22i along c.", "The remaining notes are on the crystal's structure and ground state.", "The magnetic order is undecided, since the lowest states are too close to rank with confidence. DFT often gives a metal weak moments that the real one lacks, so this one's may not be real."]}, "run_times": {"this_property": ["r²SCAN single point with independent-particle optics (12 atoms, 600 k-points, 142 bands, k·p interpolation between the k-points, spin-polarised): 58 s on 16 vCPUs (AMD EPYC)."]}}